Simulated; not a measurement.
{"formula": "BaPrMn2O5", "space_group": "P4/mmm", "property": "band gap", "method": {"name": "HSE06, without phonons or spin–orbit coupling", "program": "our DFT code", "known_error": "In our tests HSE06 left no gap in two magnets that are measured to have one of about 1 eV or more."}, "notes": ["The calculation keeps the crystal's symmetry, so it could miss a gap that needs orbitals or charges to order, or atoms to pair.", "The remaining notes are on the crystal's structure and ground state.", "Pr is calculated as trivalent, with its 4f electrons held in the core, so their moment and levels are left out. Its PAW file is pslibrary's, regenerated with an added f projector that was set by agreement with VASP.", "r²SCAN+U can choose the wrong magnetic order, or give one to a crystal that really has none."], "caution": "The crystal's structure or ground state is in some doubt; see the notes after the results.", "values": {"band_gap_eV": 0.0, "sizes_of_the_largest_moments_within_atomic_spheres_μB": {"Mn": 3.7}}, "structure": {"cell": {"a": 3.992, "c": 7.743}, "sites": [["Ba", "1a", 0, 0, 0], ["Pr", "1b", 0, 0, 0.5], ["Mn", "2h", 0.5, 0.5, 0.2596], ["O", "1c", 0.5, 0.5, 0], ["O", "4i", 0, 0.5, 0.3033]], "relaxed_in": "r²SCAN+U (U = 1.7 eV on Mn)", "starting_structure": "a calculated one from the Materials Project"}, "ground_state": {"method": "r²SCAN+U", "program": "our DFT code", "energy_above_hull_meV_per_atom": 0, "band_gap_eV": 0.0, "magnetic_order_without_4f_moments": "antiferromagnetic", "kind_of_order_is_decided_in_this_method": false}, "notes_on_the_results": {"notes": ["The remaining notes are on the crystal's structure and ground state.", "The Mn ions lie on a symmetry axis and, by a rough count from the net moment, may have their d level partly filled, and no run started from a Jahn–Teller distortion that alternates from ion to ion. So r²SCAN+U could have missed a gap that needs such a distortion, or an order of the orbitals or charges.", "The crystal comes out as a metal with its U, which suits insulators: a U favours moments, and an order of charges or orbitals that would open a gap can be missed."]}, "run_times": {"this_property": ["Our DFT code, HSE06 single point with band energies, 2 runs (9 atoms, 128 k-points, bands at 3 k-points, spin-polarised): 2.1 to 2.3 min each on 16 vCPUs (AMD EPYC).", "Our DFT code, PBEsol+U single point, 2 runs (9 atoms, 18 k-points, spin-polarised): 4 to 5 s each on 4 vCPUs (AMD EPYC).", "Our DFT code, PBEsol+U search for the lowest filling of the orbitals (9 atoms, 18 k-points, spin-polarised, light settings): 4 s on 4 vCPUs (AMD EPYC).", "Together these used 70 vCPU-minutes."]}}